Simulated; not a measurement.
{"formula": "ScHf2Ti3", "space_group": "P-62m", "property": "plasma frequency and Fermi velocity", "method": {"name": "r²SCAN", "program": "The DFT code and BoltzTraP2 26.3.1", "known_error": "In our tests on 28 metals, its plasma frequencies missed the measured ones by 13% in the median and were mostly too high, most of all in the magnets Fe and FeSn, at 1.7 and 2.6 times the measured."}, "notes": ["BoltzTraP2 interpolated the bands from 344 irreducible k-points. The sums over the Fermi surface are at 300 K, without spin–orbit coupling. The plasma frequency is Drude's, unscreened. All electrons are taken to have one mean free path λ, which isn't calculated. Correlations that make electrons heavier are left out.", "These are the figures of the magnetic order that is given, and can change much with that order."], "caution": "The crystal's structure or ground state is in some doubt; see the notes after the results.", "values": {"plasma_frequency_eV": 2.98, "rms_fermi_velocity_1e5_m_per_s": 3.12, "resistivity_times_mean_free_path_1e-16_ohm_m2": 18.8, "lowest_plasma_frequency_eV": 2.55, "highest_plasma_frequency_eV": 3.17, "resistivity_times_mean_free_path_along_best_axis_1e-16_ohm_m2": 17.4, "resistivity_times_mean_free_path_along_worst_axis_1e-16_ohm_m2": 22.3, "spin_polarisation_of_current_percent": 1}, "structure": {"cell": {"a": 5.372, "c": 4.817}, "sites": [["Sc", "1a", 0, 0, 0], ["Hf", "2c", "1/3", "2/3", 0], ["Ti", "3g", 0.3402, 0, 0.5]], "relaxed_in": "r²SCAN", "starting_structure": "a calculated one from the Open Quantum Materials Database"}, "ground_state": {"method": "r²SCAN", "program": "dft", "energy_above_hull_meV_per_atom": 84, "magnetic_order": "ferrimagnetic", "kind_of_order_is_decided_in_this_method": false}, "notes_on_the_results": {"notes": ["The plasma frequency is 3.17 eV in the ab plane and 2.55 along c, with a root mean square of 2.98.", "The resistivity times λ is 17.4 × 10⁻¹⁶ Ω m² in the ab plane and 22.3 along c, with a harmonic mean of 18.8.", "The mean plasma frequency is 2.12 eV for the spin of the positive moments and 2.09 eV for the spin of the negative moments, which add in squares. In these sums the two spins have 0.35 and 0.35 states per eV and atom, with root-mean-square velocities of 3.14 and 3.10 × 10⁵ m/s. With one relaxation time, the current's spin polarisation is 1%, in favour of the spin of the positive moments.", "The remaining notes are on the crystal's structure and ground state.", "The magnetic order is undecided, since the lowest states are too close to rank with confidence. DFT often gives a metal weak moments that the real one lacks, so this one's may not be real."]}, "run_times": {"this_property": ["r²SCAN single point with band energies, 3 runs (6 atoms, 810 k-points, spin-polarised): from 34 s (bands at 150 k-points) to 46 s (bands at 320 k-points) on 16 vCPUs (AMD EPYC), summing to 2.0 min.", "BoltzTraP2, band interpolation and Boltzmann transport, 2 runs (6 atoms, 16 bands): 6 s (150 irreducible k-points) and 7 s (344 irreducible k-points) on 4 vCPUs (Intel Xeon).", "Together these used 32 vCPU-minutes."]}}